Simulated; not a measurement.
{"formula": "Se2S", "space_group": "C2", "property": "large polarons", "method": {"name": "r²SCAN+rVV10, by Fröhlich's model and Feynman's solution of it, from the band masses, the Born charges and the vibrations at Γ, with the response to a field in r²SCAN", "program": "dft", "known_error": "In our tests on six simple semiconductors and halides, the electrons' coupling lay within 20% of the value that follows from measurements in five (listed by Devreese, arXiv:cond-mat/0004497) and was half of it in CuCl (whose measured phonon we took from memory), and holes, edges of d or f bands and compounds of Pb, Bi or Po weren't tested."}, "notes": ["Spin–orbit coupling is left out. Where an edge is made of the levels of Se, other than s levels, it can change that carrier's mass severalfold, and the other values change with the mass.", "Masses are in electron masses, at the polar phonons' energy from each band edge, and α is the Fröhlich coupling. The model leaves out short-range forces, which can trap a carrier whatever its α.", "Here k is in the reciprocal vectors of the cell that is given.", "The remaining notes are on the crystal's structure and ground state.", "The gap in r²SCAN+rVV10 is typically 20 to 30% too narrow, by our tests."], "caution": "Some of these results are doubtful; see the notes after them.", "values": {"electron_frohlich_coupling": 0.151, "electron_polaron_binding_meV": 3.1, "electron_polaron_mass_m_e": 0.32, "hole_frohlich_coupling": null, "hole_polaron_binding_meV": null, "hole_polaron_mass_m_e": null, "mean_longitudinal_polar_phonon_meV": 20}, "structure": {"cell": {"a": 7.286, "b": 4.447, "c": 4.825, "beta": 90.69}, "sites": [["Se", "4c", 0.1148, 0, 0.3256], ["S", "2a", 0, 0.3068, 0]], "relaxed_in": "r²SCAN+rVV10", "starting_structure": "a calculated one from the Alexandria database"}, "ground_state": {"method": "r²SCAN+rVV10", "program": "dft", "energy_above_hull_meV_per_atom": 35, "magnetic_order": "none"}, "notes_on_the_results": {"notes": ["ε∞ is 8.19 and ε₀ is 8.90, and 1/ε∞ − 1/ε₀, as a mean over directions, is 0.00976. The longitudinal polar modes that screen most lie between 14 and 24 meV.", "Electrons, at a point near k = (0, 0.66, 0.5): the conductivity mass is 0.32, and α uses ⟨√m⟩² = 0.34. Summed over the polar modes, α is 0.15, and with a mean phonon of 20 meV the length √(ħ/2mω) is 23.4 Å. The polaron is bound by 3.1 meV, and its mass is 0.32. Another valley at a point near k = (0, 0, 0.5), 0.08 eV further from the gap, is left out.", "Holes, at the zone-boundary point k = (1, 0, −0.5): the conductivity mass is 0.51, and α uses ⟨√m⟩² = 0.93. Summed over the polar modes, α is 0.25, and with a mean phonon of 20 meV the length √(ħ/2mω) is 14.3 Å. The polaron is bound by 5.1 meV, and its mass is 0.54. With the band's anisotropy, the coupling is taken to add to the polaron's mass as α = 0.44 would in a round band. By direction and band, the masses run from about 0.17 to 9.1 or more, so one mass stands for them only roughly. None of these numbers for the holes counts as a value, since in r²SCAN+rVV10 another valley at the zone-boundary point k = (0.5, 0.5, −0.5), or a flat stretch of the band, lies within 0.05 eV of their edge, and the model leaves that out.", "With so narrow a calculated gap, ε∞ and a light band's mass can be far off, and the polarons' values with them.", "The remaining notes are on the crystal's structure and ground state.", "The crystal's relaxation began in space group P1 with 3 atoms in the primitive cell, and ended within 0.03 Å of the higher symmetry of space group C2."]}, "run_times": {"this_property": ["r²SCAN+rVV10 finite-difference Γ-point phonons with their ground state (3 atoms, 210 k-points): 1.7 min on 16 vCPUs (AMD EPYC).", "r²SCAN DFPT permittivity and Born charges with their ground state (3 atoms, 210 k-points, 480-point k-mesh for the field's response in a reduced basis, 1,440-point k-mesh for the sum of the electric susceptibility): 84 s on 16 vCPUs (AMD EPYC).", "r²SCAN+rVV10 single point with band energies, 8 runs (3 atoms, 120 k-points): from 5 s (bands at 22 k-points) to 18 s (bands at 393 k-points) on 4 vCPUs (Intel Xeon), summing to 62 s.", "Together these used 54 vCPU-minutes."]}}